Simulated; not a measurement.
{"film": "amorphous In₂O₃", "defect": "one added H", "method": "Plane-wave PAW DFT in VASP 6.6.1, with the potentials In_d, Ga_d_GW, Zn, O and H, at 450 eV, in a periodic amorphous cell of about 72 metal atoms, made self-consistent at the one k-point (¼, ¼, ¼). Each run begins with a rough one in PBEsol, which in a charged cell gives a BRMIX warning, as it starts from neutral atoms. Every run is a single point at a structure that r²SCAN relaxed in our DFT code, in a cell that a learned potential had quenched. A defect's structure is a minimum from a search about one site. It needn't be the lowest there, nor its charge the stable one. The cell has one defect for about 100 O, and a uniform background cancels any charge. Its O are matched to the perfect film's by the least movement, which also names any vacant site, and a distance from the defect is from the nearest of that site and its H. r²SCAN and LAK are meta-GGAs, and HSE06 is a screened hybrid. A shift is a core electron's binding energy, as XPS sees it, less its element's mean in the perfect cell. An initial-state shift has no hole, and is that of the depth of r²SCAN's 1s level, for the metals too. A shift with the hole comes from the cost in total energy of taking an electron from one atom's O 1s, In 3d, Ga 2p or Zn 2p shell and out of the cell, while the valence electrons relax, without spin, and the atoms and the other core electrons are held. That cost less the 1s level's depth is set against its mean over eight O, or two atoms of that metal, drawn at random from the perfect cell, and the difference is added to the initial-state shift. A defect's cell is aligned with the perfect one on the levels of the half of the atoms that lie furthest from the defect. The atoms described are any hydroxyl's O, the nearest metal to any H on metal and, where electrons are trapped, the nearby metal or pair of metals whose spheres gain most s electrons in r²SCAN. Beside an H, those must also match the metals that hold the electrons in our DFT code. If that leaves no O or no metal, the most changed one is added, which is that within 4 Å whose 1s level the defect moves most, up or down. In, Ga and Zn count as bonded to O within 2.65, 2.35 and 2.5 Å, and to H within 2.45, 2.2 and 2.25, and H to O within 1.3.", "film's_making": "The film is modelled by 7 cubic, periodic and stoichiometric cells of 180 atoms, with no surface and no hydrogen of their own. A learned potential cooled each from a melt, at 30 K/ps from 1,900 to 700 K, at no pressure. Most compositions were cooled more slowly, but those like this one then tend to crystallise. 5 more of this film's cells were dropped for beginning to crystallise. r²SCAN relaxed the cells to zero pressure, though a cube keeps a shear stress of about 1 GPa, and aged them: it put a vacancy (neutral, and +2) or a proton at each O, or a hydride beside each metal atom, relaxed, undid that and relaxed again, and kept any form that was over 0.04 eV lower with no O–O or metal–metal bond. A wider search can still find lower ones. A sputtered or ALD film isn't made so, and its structure may differ.", "known_errors": "An initial-state shift can have the wrong sign beside a defect: in our first 450 or so defects, r²SCAN's hole added 0.4 to 1.0 eV at a hydroxyl, and took 0.3 to 1.0 eV from a metal with trapped electrons, 0.2 ± 0.1 from a hydride's metal and 0.1 ± 0.2 from an O beside a vacancy. Beside a charged defect that was alone, with no free carriers, the shifts would be roughly 0.2 eV higher for each positive charge and lower for each negative one, which can be 100% of them, and that isn't added. The few drawn atoms leave the zero of the shifts with a hole unsure by about 0.04 eV, or 8% of a shift of 0.5 eV. In five defects' cells, a cutoff of 600 eV or four k-points moved r²SCAN's shifts by at most 0.01 eV, or 2% of their mean size. Between gases, such shifts were within about 5% of those of PySCF with all electrons, though each metal had only two or three gases. No larger cell was tried, and no second code has repeated a film.", "lab_check": "Against hydroxyls' measured O 1s shifts in eight crystalline hydroxides and oxyhydroxides, r²SCAN's were 14% (0.16 eV) off on average, mostly too small, which passes our bar of 25%. LAK's and HSE06's were 12% off. In amorphous InGaZnO₄, ZnGa₂O₄ and ZnAl₂O₄, seven separations of O 1s from a metal's line, less the same in that metal's own oxide, were 92% (0.23 eV) off in r²SCAN, which misses that bar, though the sources themselves scatter by 0.1 to 0.3 eV. The shifts of metal–metal bonds in GaSe and InSe had the right sign and were 33% too small, but are too few for a test. No shift at a vacancy or a hydride was checked.", "series": "XPS shifts: added H atoms in amorphous In₂O₃", "cell": {"name": "cell 2, site 152", "atoms_with_no_defect": "In72 O108", "side_Å": 13.55, "film's_density_g/cm³": 6.77}, "charge": "+1", "hydrogen_is": "a hydroxyl", "atoms_within_4_Å_of_the_defect_or_described_below,_by_their_numbers_in_this_cell,_xyz_in_Å": "H 180: 0.00 0.00 0.00; O 142: 0.79 0.27 0.50; O 170: -0.46 -1.84 -0.75; In 4: 1.63 -1.96 -0.36; In 41: 1.77 1.56 -1.06; In 42: 0.26 0.03 2.62; O 165: 0.16 1.63 -2.30; O 156: 2.40 -0.46 -1.63; O 109: -1.24 1.51 2.37; O 152: -0.95 -1.70 2.40; In 55: -2.01 -2.28 0.59; O 91: -3.06 -0.51 0.33; O 77: -1.67 2.91 -0.03; In 0: -2.95 1.50 0.99; In 10: -1.30 -1.92 -2.67; In 9: -0.12 3.27 1.55; O 121: -2.19 0.02 -2.89; O 123: 1.33 3.44 -0.19; O 115: 2.24 -0.52 2.96; O 113: 1.26 -3.32 1.29; In 54: -1.29 3.08 -2.02", "atoms": [{"line": "O 1s of atom 142", "is": "a hydroxyl's O", "neighbours_(and_how_many_O_each_metal_has)": "In at 2.19 Å (5 O), In at 2.25 Å (5 O), In at 2.54 Å (6 O); H at 0.978 Å", "from_the_defect_Å": 0.98, "in_the_perfect_film": "In at 2.08 Å (5 O), In at 2.11 Å (5 O), In at 2.19 Å (6 O)", "moved_from_there_Å": 0.27, "initial-state_shift_in_r²SCAN_eV": 1.08, "of_which_the_change_from_the_perfect_film_eV": 1.56, "shift_with_the_hole_eV": {"r²SCAN": 1.77, "LAK": 1.92, "HSE06": 1.8}}, {"line": "In 3d of atom 4", "is": "the most changed metal within 4 Å", "neighbours": "O at 2.11, 2.12, 2.17, 2.20, 2.25 and 2.54 Å; nearest metal In at 3.21 Å", "from_the_defect_Å": 2.58, "in_the_perfect_film": "O at 2.11, 2.13, 2.19, 2.20, 2.32 and 2.36 Å; nearest metal In at 3.22 Å", "moved_from_there_Å": 0.19, "initial-state_shift_in_r²SCAN_eV": 0.39, "of_which_the_change_from_the_perfect_film_eV": 0.39, "shift_with_the_hole_eV": {"r²SCAN": 0.32, "LAK": 0.35, "HSE06": 0.34}}], "other_atoms_within_4_Å": {"columns": "the atom (and its neighbours), its distance from the defect in Å, its initial-state shift in r²SCAN, and the change in that from the perfect film, in eV", "rows": ["O 170 (In3) 2.04 -0.03 0.26", "In 41 (5 O) 2.59 0.12 0.36", "In 42 (5 O) 2.63 0.23 0.33", "O 165 (In3) 2.83 -0.46 0.10", "O 156 (In4) 2.93 0.16 0.27", "O 109 (In4) 3.07 0.31 0.06", "O 152 (In4) 3.09 0.24 0.03", "In 55 (5 O) 3.10 0.16 0.01", "O 91 (In4) 3.12 0.17 -0.02", "O 77 (In4) 3.35 0.08 -0.02", "In 0 (6 O) 3.46 -0.01 -0.03", "In 10 (6 O) 3.54 -0.18 -0.01", "In 9 (6 O) 3.62 -0.06 0.01", "O 121 (In3) 3.63 -0.54 -0.09", "O 123 (In4) 3.69 0.06 0.10", "O 115 (In3) 3.75 0.37 0.30", "O 113 (In4) 3.78 0.60 0.09", "In 54 (5 O) 3.90 -0.18 0.00"]}, "initial-state_shifts_in_r²SCAN_of_the_cell's_107_O_other_than_a_hydroxyl's": {"mean_change_from_the_perfect_film_of_the_11_within_4_Å_eV": 0.1, "greatest_eV": {"here": 0.94, "at_the_same_sites_in_the_perfect_film": 0.89}, "number_over_+0.8_eV": {"here": 2, "at_the_same_sites_in_the_perfect_film": 2}}, "rough_addition_to_the_shifts_beside_the_defect_if_it_were_alone,_with_no_background_or_free_carriers,_as_a_point_charge_in_the_film's_calculated_static_permittivity_eV": 0.15, "mean_seconds_for_one_hole_on_16_vCPUs,_with_the_last_two_starting_from_r²SCAN's_orbitals": {"the start in PBEsol": 212, "r²SCAN": 287, "LAK": 454, "HSE06": 2246}, "run_times": ["r²SCAN ground state, with core levels and field gradients, in VASP, 2 runs (180 to 181 atoms): 437 to 587 s each on 16 vCPUs (AMD EPYC).", "single points with a core hole in r²SCAN, then LAK, then HSE06, in VASP, 2 runs (181 atoms): 3,018 to 3,386 s each on 16 vCPUs (AMD EPYC, Intel Xeon).", "LAK ground state, with core levels and field gradients, in VASP (181 atoms): 780 s on 16 vCPUs (AMD EPYC).", "HSE06 ground state, with core levels and field gradients, in VASP (181 atoms): 2,892 s on 16 vCPUs (AMD EPYC)."]}